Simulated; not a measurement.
{"formula": "Fr2Se3", "space_group": "Cmc2_1", "property": "refractive index and optical absorption", "method": {"name": "r²SCAN+rVV10 by independent particles, moved to HSE06's gap, without excitons, local fields, phonons or spin–orbit coupling", "program": "dft", "known_error": "In our tests on 54 crystals with direct gaps over 1.2 eV, it missed the refractive index measured below the gap by 3% on average, while Abbe numbers were about a quarter too high, and absorption near the edge was often only half the measured."}, "notes": ["Local fields, which are strong in a molecule or a molecular ion, would lower the index most along its bonds, and can halve the birefringence.", "The onsets share the error of HSE06's gap. In our tests on 150 semiconductors to which it gave 1 to 4 eV, HSE06 missed the measured gap by 0.3 eV on average, and was up to about 1 eV too narrow in ionic ones.", "Coordinates of k are in the reciprocal axes of the conventional cell.", "The remaining notes are on the crystal's structure and ground state.", "Nearly all the compounds of Fr from which the hull is built are copies of like elements' compounds, so a missing competing phase is likelier than usual."], "caution": "The crystal's structure or ground state is in some doubt; see the notes after the results.", "values": {"refractive_index_at_long_wavelengths": 2.23, "electronic_permittivity": 4.95, "refractive_index_at_589_nm": 2.48, "refractive_index_at_589_nm_by_polarisation": {"along a": 2.95, "along b": 2.11, "along c": 2.31}, "birefringence_at_long_wavelengths": 0.449, "birefringence_at_589_nm": 0.84, "abbe_number": null, "onset_of_direct_absorption_at_1_per_μm_eV": 1.78, "onset_above_band_gap_eV": 0.14, "onset_of_direct_absorption_at_10_per_μm_eV": 2.62, "direct_absorption_at_589_nm_per_μm": 5.3, "efficiency_of_an_ideal_solar_cell_0.5_μm_thick_by_direct_absorption_percent": 24.6}, "structure": {"cell": {"a": 7.956, "b": 11.796, "c": 8.26}, "sites": [["Fr", "4a", 0, 0.0736, 0], ["Fr", "4a", 0, 0.4065, 0.2199], ["Se", "4a", 0, 0.2866, 0.6788], ["Se", "8b", 0.2363, 0.3302, 0.8447]], "relaxed_in": "r²SCAN+rVV10", "starting_structure": "a guess, made by putting other elements into another crystal's structure, with its cell estimated from like compounds, by learned potentials and a fit to DFT's volumes"}, "ground_state": {"method": "r²SCAN+rVV10", "program": "dft", "energy_above_hull_meV_per_atom": 0, "magnetic_order": "none"}, "notes_on_the_results": {"notes": ["Every transition is moved up by 0.63 eV, which makes the least direct gap 1.73 eV, as in HSE06. The band gap in HSE06 is 1.64 eV, and without phonons nothing is absorbed between the two.", "The transition across r²SCAN+rVV10's least direct gap, at the zone-boundary point k = (0, 1, 0), is weak: its Kane energy 2|p|²/m is 0.18 eV, as a mean over polarisations (0.00 along a, 0.00 along b and 0.54 along c). The first transition at that point whose mean Kane energy is 1 eV or more lies 2.32 eV higher.", "Some polarisation reaches 1 per μm at 1.74 eV, and at 1.93 eV all of them do, a spread of 0.19 eV. By axis, it is first reached at 1.89 eV along a, 1.93 eV along b and 1.74 eV along c.", "Up to 9 eV, the mean ε₂, smoothed by 0.1 eV, has peaks of 3.1 at 3.7 eV, 6.0 at 6.0 eV and 5.3 at 7.1 eV.", "Light of 589 nm lies above the direct gap, so the index there is the real part of a complex one, which we haven't tested and which can change fast with the wavelength. The mean index doesn't rise from 656 nm to 486, where it is 2.51 and 2.44, so it has no Abbe number.", "Sunlight (AM1.5G) offers 24.5 mA/cm² above the band gap of 1.64 eV, of which a film 500 nm thick on a mirror, with no reflection at its front, absorbs 20.0 by direct transitions. With only the radiative loss of a perfect absorber with that gap, a film's efficiency would be 24.6%.", "The remaining notes are on the crystal's structure and ground state.", "At its size, the gap in r²SCAN+rVV10 is typically 20 to 40% too narrow, by our tests, and can be under half the real one."]}, "run_times": {"this_property": ["HSE06 single point with band energies (10 atoms, 45 k-points, bands at 7 k-points): 60 s on 32 vCPUs (Intel Xeon).", "r²SCAN+rVV10 single point with independent-particle optics, 2 runs (10 atoms, 48 k-points): 90 s (1 k-point for the optics, 18 empty bands) and 12 min (66 empty bands, k·p interpolation between the k-points) on 4 vCPUs (Intel Xeon).", "Together these used 86 vCPU-minutes."]}}